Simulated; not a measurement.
{"formula": "CaAu8Sn3", "space_group": "R3m", "property": "Bader charges", "method": {"name": "r²SCAN, with Bader's analysis of the density", "program": "our DFT code", "known_error": "In our tests on over 100 crystals, our DFT code's and VASP's mean charges of an element differed by 0.01 e in the median, and by about 0.3 e at most, in perchlorates, where our DFT code's match a calculation with all the electrons."}, "notes": ["Sites are numbered by element in the order of the structure's list, and are given only where an element's atoms differ by 0.05 e or more.", "A Bader charge is not an oxidation state: in a salt it's usually smaller, and in an alloy it also counts how the atoms share the space.", "Our own script averages the atoms' charges, and gives any maximum of the density on a bond between two like atoms of a non-metal or metalloid to those atoms.", "Electrons between the atoms, as in an electride, count as an atom's unless the density has a maximum there.", "The values leave out spin–orbit coupling."], "values": {"mean_charges_e": {"Ca": 1.49, "Au": -0.35, "Sn": 0.43}, "charges_of_unlike_sites_e": {"Au1": -0.3, "Au2": -0.38, "Au3": -0.36, "Au4": -0.34, "Sn1": 0.41, "Sn2": 0.5, "Sn3": 0.38}, "mean_basin_volumes_Å3": {"Ca": 13.6, "Au": 20.8, "Sn": 23.1}}, "structure": {"cell": {"a": 5.589, "c": 27.656}, "sites": [["Ca", "3a", 0, 0, 0], ["Au", "3a", 0, 0, 0.1891], ["Au", "3a", 0, 0, 0.6882], ["Au", "9b", 0.166, 0.834, 0.2731], ["Au", "9b", 0.1674, 0.8326, 0.7709], ["Sn", "3a", 0, 0, 0.3867], ["Sn", "3a", 0, 0, 0.5057], ["Sn", "3a", 0, 0, 0.8716]], "relaxed_in": "r²SCAN", "starting_structure": "a calculated one from the Alexandria database"}, "ground_state": {"method": "r²SCAN", "program": "our DFT code", "energy_above_hull_meV_per_atom": 112, "magnetic_order": "none"}, "run_times": {"this_property": ["Our DFT code, r²SCAN single point with Bader charges (12 atoms, 392 k-points): 76 s on 4 vCPUs (Intel Xeon)."]}}